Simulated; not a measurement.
{"material": "amorphous As₁₆Ge₁₄Se₇₀", "family": "selector and phase-change alloys", "design": {"base": "Se", "second": "Ge", "second_percent": 14, "third": "As", "third_percent": 16, "fourth": null, "fourth_percent": 0}, "nominal_atomic_percent": {"As": 16.0, "Ge": 14.0, "Se": 70.0}, "method": "One cell of this glass, which learned potentials quenched from the melt and DFT then relaxed. One cell's values scatter about the glass's. The melts were cooled under a load, which was chosen to bring six trial glasses near their measured densities. So fast a quench leaves more disorder than a real glass has, and the composition may really crystallise or unmix. VASP then calculated the cells in r²SCAN+rVV10 at one k-point, without spin. A cell counts as relaxed if no force is over 0.15 eV/Å. A learned potential proposes how the ions follow a strain or a field, and directions in which it slides are pinned. That can leave one cell's modulus a fifth too high. The moduli are Voigt's averages, an upper bound. Neighbours are counted within 0.4 Å of the sum of their covalent radii but not across four-membered rings, and their means are over the atoms. The mean bond length averages each kind of bond's median. The formation energy is from the elements' crystals and molecules, whose runs had their own cutoff and k-meshes, with no correction. The electrons' responses are plain r²SCAN's. The spectrum is of independent electrons on a finer mesh, with the empty bands raised by HSE06's shift. Tauc's line is fitted where α is 100,000 to 400,000 per cm. The index is at 1550 nm, from that spectrum alone. The index leaves out the defects' absorption, below the Tauc gap or under 0.25 eV in r²SCAN. A nearly gapless cell's index can be a fifth from the others'.", "check_against_measurements": {"summary": "Against measurements on chalcogenide films and glasses, this method's mean error, and its root-mean-square error in a change, were: density 3% low and 4% (32 cases, and 1 with no value); Young's modulus 14% low and 20% (32 cases); index 7% high and 11% (18 cases); dielectric constant κ 4% high and 24% (8 cases, and 2 with no value); Tauc gap 22% low and 29% (27 cases). Over amorphous materials of all sorts, they were 1% high and 2% for 50 bond lengths, and 1% high and 13% for 53 coordination numbers. Between like materials the Tauc gap did no better than predicting no change. There were too few cases to judge dielectric constant κ. No formation energy or thermal conductivity was compared.", "properties": {"density": {"bar": "met", "least_change_taken_as_resolved": "10%"}, "Young's modulus": {"bar": "missed, with an error in a change of 20%, against a bar of 13% and 44% for predicting no change", "least_change_taken_as_resolved": "22%"}, "refractive index": {"bar": "missed, with an error in a change of 11%, against a bar of 3.5% and 22% for predicting no change", "least_change_taken_as_resolved": "13%"}, "mean bond length": {"bar": "missed, with an error in a change of 2.7% among films, against a bar of 2% and 22% for predicting no change", "least_change_taken_as_resolved": "4%"}, "mean coordination number": {"bar": "missed, with an error in a change of 13% (15% among films), against a bar of 10% and 69% for predicting no change", "least_change_taken_as_resolved": "17%"}}, "failed": {"Tauc gap, between like materials": "an error in a change of 29%, against a bar of 9% and 24% for predicting no change"}}, "atoms_in_the_cell": {"As": 16, "Ge": 14, "Se": 70}, "density_g_per_cm3": 4.23, "youngs_modulus_gpa": 12.431, "mean_coordination": 2.44, "mean_bond_length_angstrom": 2.394, "formation_energy_ev_per_atom": -0.091, "static_dielectric_constant": 9.433, "refractive_index": 2.607, "tauc_gap_ev": 1.637, "bulk_modulus_gpa": 9.903, "shear_modulus_gpa": 4.815, "electronic_dielectric_constant": 6.582, "hse06_gap_between_levels_at_gamma_ev": 1.934, "failures": [], "structure_from_the_learned_potential": {"cubic_cell_side_angstrom": 14.512, "positions_angstrom": {"As": [[14.026, 10.981, 2.908], [9.962, 0.934, 0.394], [11.923, 12.585, 11.925], [11.335, 1.835, 6.195], [9.358, 11.926, 8.97], [6.634, 2.066, 1.304], [6.074, 9.881, 2.034], [9.509, 0.67, 9.351], [0.489, 13.845, 5.428], [4.272, 10.729, 6.866], [4.97, 3.484, 7.24], [2.434, 4.827, 9.442], [0.316, 2.333, 11.048], [2.008, 13.757, 12.141], [12.647, 7.409, 3.124], [3.933, 12.782, 9.378]], "Ge": [[13.673, 9.988, 13.846], [8.277, 10.32, 4.266], [10.454, 7.657, 6.032], [8.712, 6.151, 12.723], [1.699, 2.439, 7.077], [0.572, 4.614, 2.712], [4.845, 14.174, 13.743], [12.112, 0.502, 3.134], [1.531, 4.607, 13.686], [8.391, 2.86, 6.626], [8.728, 7.561, 9.199], [3.1, 12.19, 1.687], [2.908, 6.813, 12.201], [10.931, 7.709, 14.171]], "Se": [[6.8, 0.504, 3.141], [12.053, 2.178, 0.337], [8.377, 6.928, 6.921], [0.889, 12.855, 2.291], [3.566, 4.522, 12.461], [13.564, 0.651, 1.276], [6.957, 0.697, 13.865], [14.125, 4.201, 12.364], [12.66, 13.49, 4.859], [5.815, 2.095, 4.527], [6.679, 10.658, 7.364], [7.708, 13.592, 9.278], [6.842, 8.861, 9.814], [9.837, 0.836, 11.737], [13.159, 5.54, 1.662], [8.463, 12.769, 12.729], [12.733, 2.319, 9.812], [3.956, 13.121, 6.985], [0.008, 0.5, 12.602], [0.001, 0.77, 7.321], [1.85, 7.102, 10.086], [11.02, 2.884, 11.28], [4.628, 6.801, 1.404], [8.889, 2.87, 1.318], [6.934, 2.871, 8.501], [8.138, 11.192, 2.07], [3.538, 10.397, 9.128], [6.147, 7.117, 11.333], [1.466, 6.941, 14.064], [7.349, 3.883, 4.753], [10.451, 9.903, 5.223], [11.043, 8.669, 1.816], [3.54, 14.469, 1.171], [2.4, 2.512, 4.819], [11.585, 2.702, 3.918], [4.38, 5.587, 8.229], [12.029, 7.568, 7.815], [0.61, 10.824, 12.124], [0.742, 4.525, 7.704], [0.272, 11.642, 6.516], [13.311, 11.076, 10.635], [4.042, 5.493, 3.37], [6.807, 4.997, 13.633], [3.196, 10.908, 14.193], [10.201, 13.954, 2.279], [12.055, 11.671, 14.196], [8.878, 8.45, 13.2], [1.681, 13.517, 9.773], [10.44, 3.866, 7.19], [11.128, 6.05, 4.449], [3.562, 1.911, 8.449], [0.425, 9.392, 1.313], [12.802, 8.065, 12.804], [8.845, 5.499, 10.409], [11.189, 13.479, 8.782], [6.839, 6.155, 1.202], [10.596, 5.381, 13.98], [3.811, 0.872, 12.002], [9.791, 11.343, 11.482], [0.889, 10.182, 4.762], [7.365, 12.054, 5.618], [10.774, 8.79, 9.376], [0.056, 2.912, 4.329], [1.734, 3.293, 1.113], [4.681, 8.308, 12.709], [1.931, 6.357, 3.703], [6.713, 8.557, 3.978], [5.269, 11.83, 13.393], [9.192, 0.726, 5.999], [4.418, 11.149, 3.345]]}}, "structure_relaxed_by_dft": {"cubic_cell_side_angstrom": 14.486, "positions_angstrom": {"As": [[13.995, 11.005, 2.928], [9.916, 0.804, 0.538], [11.695, 12.498, 12.041], [11.4, 1.825, 6.215], [9.205, 11.982, 8.981], [6.582, 1.993, 1.349], [6.085, 9.756, 1.922], [9.466, 0.778, 9.348], [0.634, 13.768, 5.545], [4.33, 10.697, 6.821], [5.033, 3.386, 7.119], [2.694, 4.953, 9.255], [0.299, 2.443, 11.065], [1.909, 13.732, 12.174], [12.607, 7.419, 3.113], [3.914, 12.743, 9.375]], "Ge": [[13.559, 9.914, 13.906], [8.234, 10.399, 4.19], [10.413, 7.713, 5.989], [8.584, 6.085, 12.69], [1.762, 2.447, 7.125], [0.579, 4.652, 2.731], [4.935, 14.086, 13.665], [12.243, 0.474, 3.146], [1.438, 4.673, 13.684], [8.433, 2.92, 6.611], [8.72, 7.601, 9.167], [3.09, 12.016, 1.486], [2.907, 6.803, 12.134], [10.795, 7.655, 14.181]], "Se": [[6.839, 0.349, 3.118], [11.957, 2.172, 0.404], [8.361, 6.925, 6.895], [0.927, 12.787, 2.146], [3.412, 4.467, 12.368], [13.559, 0.659, 1.187], [6.96, 0.804, 13.765], [13.946, 4.193, 12.471], [12.798, 13.431, 4.87], [5.879, 1.905, 4.548], [6.754, 10.678, 7.297], [7.617, 13.708, 9.293], [6.793, 8.852, 9.796], [9.888, 1.024, 11.72], [13.102, 5.518, 1.677], [8.324, 12.74, 12.832], [12.749, 2.505, 9.726], [3.945, 13.093, 6.965], [14.375, 0.524, 12.468], [0.058, 0.791, 7.348], [1.994, 7.16, 9.961], [11.004, 3.041, 11.176], [4.7, 6.815, 1.49], [8.857, 2.767, 1.44], [6.985, 2.947, 8.496], [8.08, 11.217, 1.97], [3.553, 10.353, 9.069], [6.094, 7.021, 11.186], [1.46, 7.021, 13.996], [7.309, 3.827, 4.723], [10.396, 9.953, 5.161], [10.897, 8.604, 1.85], [3.663, 14.308, 1.149], [2.493, 2.595, 4.883], [11.653, 2.658, 3.925], [4.414, 5.651, 7.699], [11.99, 7.703, 7.775], [0.517, 10.814, 12.221], [0.772, 4.497, 7.819], [0.283, 11.577, 6.609], [13.178, 11.104, 10.737], [4.03, 5.493, 3.427], [6.719, 4.827, 13.563], [3.282, 10.884, 13.9], [10.312, 13.821, 2.423], [11.933, 11.594, 14.287], [8.697, 8.372, 13.262], [1.65, 13.409, 9.794], [10.502, 3.9, 7.148], [11.145, 6.051, 4.486], [3.63, 1.968, 8.516], [0.327, 9.298, 1.391], [12.686, 7.996, 12.84], [8.937, 5.541, 10.361], [11.1, 13.481, 8.89], [6.824, 5.921, 1.191], [10.44, 5.328, 14.012], [3.778, 0.805, 11.989], [9.533, 11.246, 11.514], [0.957, 10.254, 4.786], [7.32, 12.134, 5.547], [10.714, 8.911, 9.326], [0.112, 2.944, 4.365], [1.782, 3.382, 1.134], [4.741, 8.21, 12.678], [1.931, 6.386, 3.733], [6.756, 8.559, 3.932], [5.555, 11.792, 13.315], [9.221, 0.76, 6.045], [4.29, 10.872, 3.178]]}}, "run_times": ["melt and quench on a learned NEP in LAMMPS, and an anneal on PET-MAD-S 1.6, 6 runs (100 atoms): 870 to 1,240 s each on 4 vCPUs (AMD EPYC).", "r²SCAN+rVV10 relaxation in VASP, 6 runs (100 atoms): 458 to 1,312 s each on 16 vCPUs (AMD EPYC, Intel Xeon).", "r²SCAN response to a field in VASP, with no result, 2 runs: 121 to 129 s each on 16 vCPUs (AMD EPYC).", "r²SCAN+rVV10 elastic constants in VASP, 6 runs (100 atoms): 736 to 1,280 s each on 16 vCPUs (AMD EPYC, Intel Xeon).", "HSE06 levels in VASP, 4 runs (100 atoms): 196 to 381 s each on 16 vCPUs (AMD EPYC).", "r²SCAN optical spectrum in VASP, 4 runs (100 atoms): 549 to 1,027 s each on 16 vCPUs (AMD EPYC).", "r²SCAN response to a field in VASP, 2 runs (100 atoms): 1,829 to 2,006 s each on 16 vCPUs (AMD EPYC).", "r²SCAN+rVV10 force constants in VASP, 2 runs (100 atoms): 500 to 555 s each on 16 vCPUs (AMD EPYC)."]}